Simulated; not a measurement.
{"formula": "CaSnO3", "space_group": "Pnma", "property": "the elastic constants, and the bulk, shear and Young's moduli", "method": {"name": "small strains, starting from the crystal as relaxed in rev-vdW-DF2", "program": "VASP 6.6.1", "run_in": "rev-vdW-DF2", "as_run": ["VASP strained the relaxed crystal, in rev-vdW-DF2."], "in_general": "The cell is strained slightly along each independent direction, its atoms are relaxed, and the elastic constants are read from the stresses, in the ground state's own method and magnetic order. The moduli are Hill's means for a dense polycrystal at 0 K. They say how a perfect crystal gives at first, and nothing of when it yields or breaks. Our DFT code, VASP or ABINIT gives the forces and stresses, and our own scripts fit the constants to them. Outside our DFT code they also relax the atoms, and they correct VASP's stress for its cutoff."}, "notes": ["VASP strained the relaxed crystal, in rev-vdW-DF2."], "structure": {"cell": {"a": 5.718, "b": 7.927, "c": 5.531}, "sites": [["Ca", "4c", 0.0558, 0.25, 0.4848], ["Sn", "4a", 0, 0, 0], ["O", "4c", 0.4568, 0.25, 0.6094], ["O", "8d", 0.1998, 0.5572, 0.6957]], "relaxed_in": "rev-vdW-DF2", "starting_structure": "a measured one from the Crystallography Open Database"}, "values": {"bulk_modulus_in_GPa": 151, "shear_modulus_in_GPa": 80, "Young's_modulus_in_GPa": 204}, "notes_on_the_results": {"notes": ["Elastic constants in GPa (atoms relaxed under strains of about 1%, x along a and y in the plane of a and b): C₁₁ = 279, C₁₂ = 93.0, C₁₃ = 110, C₂₂ = 255, C₂₃ = 90.8, C₃₃ = 241, C₄₄ = 70.9, C₅₅ = 81.7, C₆₆ = 90.1.", "A polycrystal, by Hill's mean: bulk modulus 151 GPa, shear modulus 80.2 GPa, Young's modulus 204 GPa, Poisson's ratio 0.27."]}, "run_times": {"this_calculation": ["The learned potential PET-OMat, finite-difference Hessian to precondition DFT's relaxation, 7 runs (20 atoms): 8 to 10 s each on 4 vCPUs (Intel Xeon), summing to 64 s.", "VASP, rev-vdW-DF2 relaxation in a fixed cell for the elastic constants, 7 runs (20 atoms, 72 k-points): from 2.4 min (2 steps) to 6.3 min (3 steps) on 32 vCPUs (AMD EPYC), summing to 30 min.", "Together these used 16 vCPU-hours."]}}